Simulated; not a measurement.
{"formula": "SrGa2O4", "space_group": "P2_1", "property": "point defect", "of": {"defect": "Ga on Sr's site", "site_is_one_of": [["Sr", "2a", 0.1964, 0, 0.0361], ["Sr", "2a", 0.2459, 0.008, 0.49]]}, "method": {"name": "DD-RSH-CAM supercell at one k-point, with the atoms held where r²SCAN left them after a search in PBEsol, and corrected for its size", "program": "VASP 6.6.1, with our DFT code for the band gap and the permittivities, and pydefect 0.10.1 for the correction"}, "notes": ["Charges from +1 to −1 were calculated, in a supercell of 56 atoms whose images lie 9.7 Å apart. There, at one mean-value k-point, away from Γ, VASP relaxed 14 defect structures with PBEsol, and then, with r²SCAN, the best at each charge that the defect held. A relaxation stops, often at its first step in the second functional, once it is predicted to gain under 4 meV more in the first or 8 meV in the second, and that gain is counted. One that runs out of steps may have up to 50 meV left. The size correction (after Kumagai and Oba) uses a static permittivity of 7.8 to 11.1 by axis.", "Only the nearest neighbours are listed, so longer bonds may be left out.", "In our tests on nine oxides of Zn, Cd or main-group metals, DD-RSH-CAM's gap was always wider than the measured one, by 0.7 eV on average. So this gap may be too wide, and levels may lie nearer one edge or both than is given.", "The remaining notes are on the crystal's structure and ground state.", "The gap in r²SCAN is typically 20 to 30% too narrow, by our tests."], "caution": "Some of these results are doubtful; see the notes after them.", "values": {"host_band_gap_eV": 6.79, "stable_charges": [1, 0, -1], "transition_levels": [{"charges": "+1/0", "above_valence_band_eV": 4.83, "below_conduction_band_eV": 1.96}, {"charges": "0/-1", "above_valence_band_eV": 5.14, "below_conduction_band_eV": 1.65}]}, "structure": {"cell": {"a": 5.316, "b": 8.984, "c": 8.496, "beta": 93.77}, "sites": [["Sr", "2a", 0.1964, 0, 0.0361], ["Sr", "2a", 0.2459, 0.008, 0.49], ["Ga", "2a", 0.1927, 0.6756, 0.3242], ["Ga", "2a", 0.2239, 0.6726, 0.7159], ["Ga", "2a", 0.2694, 0.3449, 0.2024], ["Ga", "2a", 0.2942, 0.333, 0.8094], ["O", "2a", 0.0627, 0.7931, 0.852], ["O", "2a", 0.0894, 0.4841, 0.7298], ["O", "2a", 0.0961, 0.7361, 0.5201], ["O", "2a", 0.1165, 0.1568, 0.7898], ["O", "2a", 0.3419, 0.4925, 0.3469], ["O", "2a", 0.3694, 0.4075, 0.0103], ["O", "2a", 0.3944, 0.8293, 0.2699], ["O", "2a", 0.4293, 0.1685, 0.2643]], "relaxed_in": "r²SCAN", "starting_structure": "a guess, made by putting other elements into another crystal's structure, and relaxing or resizing it with learned potentials"}, "ground_state": {"method": "r²SCAN", "program": "our DFT code", "energy_above_hull_meV_per_atom": 7, "magnetic_order": "none"}, "notes_on_the_results": {"notes": ["VASP then ran DD-RSH-CAM on three of the defect's structures and on the perfect cell, with the atoms held. Those are the states that were stable in r²SCAN or might become so, and the hybrid hasn't tested any other charge. The valence-band top is the perfect cell's highest level, moved by r²SCAN's step from its k-point to the true top, and the gap of 6.8 eV is DD-RSH-CAM's by our DFT code. DD-RSH-CAM's share of exact exchange falls from 100% at short range to 32% at long range, which is the inverse of the crystal's electronic permittivity, and is half way between at 0.4 Å.", "As the Fermi level rises through the gap, the defect's charge goes from +1 to 0, then −1. (+1/0) lies 4.83 eV above the valence-band top and 1.96 eV below the conduction-band bottom. (0/−1) lies 5.14 eV above the valence-band top and 1.65 eV below the conduction-band bottom.", "Counting from the valence-band top, the study from r²SCAN's energies, in HSE06's gap of 4.8 eV, has (+1/0) at 3.33 eV; (0/−1) at 3.56 eV. That puts (+1/0) 1.47 eV and (0/−1) 1.25 eV below HSE06's conduction-band bottom.", "At a charge of +1, it has 4 O at 1.92 to 1.99 Å, where Sr had 6 O at 2.50 to 2.70 Å (of which 2 O are now 3.39 to 3.60 Å away), and lies 0.5 Å off the site, and one O atom has moved 1.0 Å towards the defect's site. At a charge of 0, with one unpaired electron and 55% of the atoms' spin on one Ga, it has 3 O at 1.94 to 2.06 Å, where Sr had 6 O at 2.50 to 2.70 Å (of which 3 O are now 3.24 to 3.54 Å away), and lies 0.7 Å off the site. At a charge of −1, it has 3 O at 2.13 to 2.33 Å, where Sr had 6 O at 2.50 to 2.70 Å (of which 3 O are now 3.22 to 3.37 Å away), and lies 0.5 Å off the site.", "It didn't settle on every site, so a lower one may have been missed.", "The remaining notes are on the crystal's structure and ground state.", "The crystal lies 7 meV per atom above another structure of this formula, one from the Materials Project in space group P2_1/c."], "on_the_method": {"known_error": "This sort of defect wasn't checked systematically, but donors' levels deeper than 0.1 eV were 0.4 eV from measured ones on average, and anion vacancies' 0.2 eV."}}, "run_times": {"this_property": ["Our DFT code, r²SCAN DFPT permittivity and Born charges with their ground state (28 atoms, 24 k-points, further k-points of its own for the field's response): 62 s on 16 vCPUs (Intel Xeon).", "Our DFT code, RPA@r²SCAN dielectric matrix at one q-point with its ground state (28 atoms, 2 k-points, 1,689 empty bands, 150 eV screening cutoff): 92 s on 16 vCPUs (Intel Xeon).", "Our DFT code, DD-RSH-CAM single point (28 atoms, 16 k-points): 4.0 min on 16 vCPUs (Intel Xeon).", "Our DFT code, r²SCAN single point (28 atoms, 24 k-points): 35 s on 4 vCPUs (Intel Xeon).", "Our DFT code, HSE06 single point (28 atoms, 16 k-points): 3.2 min on 16 vCPUs (Intel Xeon).", "Our DFT code, r²SCAN single point with band energies (28 atoms, 54 k-points, bands at 4 k-points): 11 s on 16 vCPUs (AMD EPYC).", "Our DFT code, r²SCAN DFPT Γ-point phonons, permittivity and Born charges with their ground state (28 atoms, 24 k-points, further k-points of its own for the field's response): 6.7 min on 16 vCPUs (Intel Xeon).", "pydefect, finite-size charge corrections, 14 runs: 2 to 3 s each on 4 vCPUs, summing to 33 s.", "Its runs, timed or not, include those on the perfect crystal, and the semilocal search for the defect's structures."]}}